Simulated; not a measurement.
{"material": "amorphous SiO₂/largely crystalline HfO₂ with an oxide layer of 75% Ti and 25% W", "family": "dipole layers between amorphous silica and largely crystalline hafnia", "design": {"dopant": "W", "codopant": "Ti", "share": 75}, "added_cations_1e14_per_cm2": {"Ti": 5.44, "W": 1.81}, "method": "Learned potentials made this structure. NEP89 quenched the two films, and PET-MAD relaxed them, and then, with every mass set to 25 u, melted the middle of the stack at 5000 K, held it at 3200 K for 4.5 ps, cooled it to 1400 K in 9 ps and then to 100 K, and relaxed it. r²SCAN at 500 eV (PAW, Γ point, dipole correction) then relaxed it for up to 12 steps, towards 0.12 eV/Å. Atoms tagged 0 stayed where the potentials put them, and those tagged 2 moved as one body. The undoped stacks' and crystalline oxides' values were calculated beforehand in the DFT code, with the same PAW files. A threshold shift is the vacuum step of a blank, which is the same stack with a layer of HfO₂, less this stack's.", "check_against_measurements": "This method missed its check: for six elements, differences between mean shifts were 0.32 V off, where 0.25 was allowed and predicting no change gives 0.44. That supports a large change's direction, and not its size. The other quantities are unchecked. Measured with Ti alone, in other stacks: about +0.25 V for 1 nm of its oxide (Maeng et al., Applied Physics Letters 96, 082905, 2010). No measured shift was compared for W.", "limits": "There is no silicon channel, gate metal or fixed charge, and the layer was put at the interface by hand. The potentials have no explicit long-range electrostatics. PET-MAD's energies favour large dipoles more than r²SCAN's do, so it probably exaggerates differences between layers. The slab's free faces can set its gap. The melt's height is fixed by an assumed volume for each oxide, which the added thickness mostly repeats.", "note": "This is one small glass. Its step scatters from glass to glass by 0.6 to 1.2 V, depending on the layer, so only the mean of many is a prediction. A state's shares are as the DFT code divides it among the atoms, and another division would give other shares.", "zero_of_the_shifts": "The blank only adds HfO₂ to HfO₂, which should shift nothing, yet its vacuum step lies 0.26 ± 0.05 V from that of the stack with no layer, for an unknown cause. So the zero of these shifts is unsure by about that much, and those from the blank were mostly more negative than the measured ones. This layer's mean shift is negative from the blank and positive from the stack with no layer, so the calculation doesn't show which way it moves a threshold.", "threshold_shift_of_all_cells_V": {"mean": -0.244, "standard_error": 0.078, "cells": 125, "mean_from_the_stack_with_no_layer": 0.011}, "r2SCAN": {"vacuum_step_hafnia_less_silica_eV": -0.895, "slab_gap_eV": 2.612, "highest_filled_state_shares": {"O": 0.96, "Si": 0.0, "Hf": 0.04, "Ti": 0.0, "W": 0.0}, "lowest_empty_state_shares": {"O": 0.2, "Si": 0.01, "Hf": 0.03, "Ti": 0.77, "W": 0.0}, "threshold_shift_V": -0.781, "largest_force_left_eV_per_angstrom": 0.098, "dopants": {"Ti": {"effective_coordination_number": 4.29, "oxygen_bond_angstrom": 1.878, "share_of_its_oxygens_on_Si": 0.5, "share_of_its_oxygens_on_Hf": 0.5}, "W": {"effective_coordination_number": 4.17, "oxygen_bond_angstrom": 1.801, "share_of_its_oxygens_on_Si": 0.11, "share_of_its_oxygens_on_Hf": 0.56}}, "Si_O_Si_bridges": 41, "oxygens_on_one_Si": 14, "O_O_bonds": 0}, "structure_from_the_learned_potentials": {"cell_angstrom": [10.5, 10.5, 29.0], "elements": "O O O O Si O O Si Si Si O O Si O O O O Si Si O O O O O Si Si O Si O O O O O Si Si Si O Si Si Si Si O O O O O O Si O O O O O O O O O O Si Si Si O O Si O O Si O O O Si O O O Hf O O Hf O O O Hf O O Hf O Hf Hf O O O O Hf Hf Hf O O O Hf Hf O O O O O O O Hf Hf Hf Hf O O Hf Hf O O O O Hf O O Hf Hf O Hf O Hf O O O Hf O O O O O O Hf O O O O O O Ti O O O O O Ti O O O O O O Ti O W O Ti O O W Ti O O Ti", "tags": "01001011111001110110111010011010100000000111001001101010000100000110111021211212122221222112111221122222221111111222111112112112121212122222121111111111111111111111111111", "positions_angstrom": [[6.782, 2.084, 7.369], [9.034, 8.304, 10.748], [2.41, 1.189, 8.166], [6.141, 0.869, 5.129], [10.328, 5.692, 12.393], [6.708, 7.78, 6.397], [4.563, 8.509, 10.798], [10.324, 1.977, 10.819], [10.007, 4.958, 9.64], [4.589, 9.844, 11.725], [2.323, 2.73, 12.137], [4.824, 8.987, 5.25], [7.979, 6.825, 6.816], [5.054, 2.881, 11.749], [4.791, 6.034, 9.769], [0.378, 5.675, 10.839], [10.348, 5.186, 8.051], [2.371, 0.422, 9.66], [8.28, 7.309, 9.701], [9.706, 1.882, 7.771], [1.197, 1.243, 10.376], [4.517, 5.48, 14.318], [8.564, 5.712, 9.922], [5.014, 4.557, 7.566], [6.229, 1.771, 11.264], [10.426, 5.354, 6.435], [1.465, 5.712, 5.984], [3.36, 4.933, 15.36], [2.1, 9.38, 9.225], [2.702, 5.34, 8.261], [10.081, 3.398, 10.058], [10.083, 3.88, 5.879], [10.215, 2.156, 12.45], [9.359, 0.531, 8.606], [7.016, 2.098, 5.756], [4.957, 0.007, 5.857], [5.346, 5.989, 5.307], [6.513, 0.741, 8.226], [1.21, 9.049, 7.889], [5.143, 7.518, 5.917], [9.977, 2.309, 6.225], [6.737, 7.681, 9.869], [9.874, 9.904, 12.818], [10.003, 7.212, 12.836], [9.336, 6.486, 5.94], [7.905, 10.429, 8.244], [3.524, 0.302, 10.861], [2.366, 6.455, 7.134], [0.948, 1.643, 5.89], [5.869, 0.336, 11.931], [6.146, 1.396, 9.681], [7.331, 5.355, 7.005], [7.67, 8.599, 13.115], [8.602, 1.874, 5.416], [3.677, 3.564, 9.726], [1.222, 7.476, 7.68], [6.362, 3.542, 5.356], [3.753, 7.246, 6.78], [2.174, 0.802, 6.57], [5.456, 7.189, 10.656], [5.979, 4.816, 6.286], [10.334, 9.829, 8.165], [5.356, 10.391, 7.455], [4.13, 4.898, 8.882], [1.809, 9.721, 6.542], [0.972, 4.953, 13.286], [3.518, 3.405, 11.332], [3.577, 0.885, 5.75], [9.25, 0.936, 10.167], [5.896, 6.523, 12.085], [9.156, 8.519, 12.376], [8.545, 7.534, 8.135], [7.7, 5.569, 22.044], [2.612, 5.184, 18.69], [2.448, 6.688, 22.341], [0.966, 7.616, 17.782], [3.121, 1.838, 17.112], [9.45, 1.437, 22.342], [0.432, 2.509, 18.436], [7.698, 8.095, 21.852], [8.113, 4.144, 15.736], [4.198, 4.104, 23.441], [4.19, 2.848, 21.858], [5.948, 8.061, 23.804], [2.448, 1.439, 22.342], [5.963, 8.935, 19.965], [5.95, 6.687, 22.336], [4.197, 9.354, 23.439], [2.451, 5.254, 23.871], [4.43, 4.658, 16.572], [2.401, 6.16, 15.776], [0.695, 8.095, 21.855], [8.02, 8.844, 19.882], [7.867, 5.72, 19.112], [7.695, 0.636, 16.16], [5.951, 5.253, 23.865], [0.696, 2.845, 21.86], [4.486, 7.518, 18.285], [3.871, 8.71, 19.891], [5.949, 1.437, 22.341], [9.449, 2.81, 23.813], [2.446, 8.061, 23.81], [5.948, 0.001, 23.868], [2.449, 0.003, 23.869], [4.198, 0.322, 22.049], [7.698, 2.845, 21.857], [8.813, 1.742, 17.352], [6.361, 5.111, 15.66], [0.678, 0.729, 19.467], [7.798, 1.866, 19.174], [4.633, 5.412, 18.657], [9.019, 4.75, 12.703], [4.464, 10.223, 18.424], [0.698, 9.35, 23.44], [7.699, 9.349, 23.438], [9.449, 10.5, 23.869], [10.193, 2.838, 14.789], [2.557, 7.138, 20.268], [6.051, 5.927, 20.094], [5.939, 8.884, 17.773], [6.492, 5.408, 17.637], [7.699, 0.32, 22.051], [9.628, 3.562, 16.981], [2.281, 3.277, 18.484], [9.448, 8.058, 23.807], [0.757, 7.937, 19.751], [9.711, 5.503, 17.802], [7.7, 4.103, 23.437], [6.005, 1.492, 20.054], [9.447, 5.252, 23.867], [6.2, 1.791, 17.384], [0.699, 4.102, 23.444], [9.363, 1.335, 20.241], [5.947, 2.812, 23.809], [2.36, 1.748, 19.981], [0.699, 0.318, 22.049], [0.7, 5.567, 22.051], [2.447, 2.812, 23.814], [9.45, 6.686, 22.338], [4.19, 8.097, 21.855], [8.237, 3.76, 18.867], [4.197, 5.571, 22.05], [1.359, 0.875, 14.683], [1.013, 0.022, 17.484], [1.075, 4.228, 16.765], [1.25, 3.226, 13.658], [2.028, 9.578, 19.793], [3.65, 4.91, 11.929], [7.509, 10.242, 18.31], [7.559, 7.668, 18.332], [10.234, 6.589, 15.451], [6.208, 8.533, 14.157], [7.542, 2.48, 11.873], [8.05, 1.494, 14.35], [6.413, 7.027, 15.124], [9.938, 9.476, 19.649], [4.683, 9.143, 13.239], [6.352, 9.588, 15.795], [4.884, 1.583, 18.569], [9.302, 6.969, 20.169], [0.745, 6.153, 16.736], [9.39, 10.26, 15.525], [8.273, 3.264, 13.446], [2.702, 3.589, 14.754], [3.239, 9.648, 15.97], [2.202, 0.474, 16.255], [5.249, 4.954, 12.733], [6.55, 4.047, 13.784], [4.368, 3.347, 18.923], [9.887, 0.721, 14.125]]}, "structure_after_r2SCAN": {"cell_angstrom": [10.5, 10.5, 29.0], "elements": "O O O O Si O O Si Si Si O O Si O O O O Si Si O O O O O Si Si O Si O O O O O Si Si Si O Si Si Si Si O O O O O O Si O O O O O O O O O O Si Si Si O O Si O O Si O O O Si O O O Hf O O Hf O O O Hf O O Hf O Hf Hf O O O O Hf Hf Hf O O O Hf Hf O O O O O O O Hf Hf Hf Hf O O Hf Hf O O O O Hf O O Hf Hf O Hf O Hf O O O Hf O O O O O O Hf O O O O O O Ti O O O O O Ti O O O O O O Ti O W O Ti O O W Ti O O Ti", "tags": "01001011111001110110111010011010100000000111001001101010000100000110111021211212122221222112111221122222221111111222111112112112121212122222121111111111111111111111111111", "positions_angstrom": [[6.782, 2.084, 7.369], [9.093, 8.301, 10.665], [2.41, 1.189, 8.166], [6.141, 0.869, 5.129], [10.461, 5.685, 12.32], [6.708, 7.78, 6.397], [4.594, 8.554, 10.682], [10.342, 1.979, 10.783], [10.016, 4.944, 9.623], [4.644, 9.858, 11.651], [2.438, 2.649, 12.063], [4.824, 8.987, 5.25], [7.979, 6.825, 6.816], [5.146, 2.912, 11.699], [4.806, 6.039, 9.753], [0.462, 5.654, 10.752], [10.348, 5.186, 8.051], [2.384, 0.416, 9.648], [8.304, 7.289, 9.686], [9.706, 1.882, 7.771], [1.205, 1.227, 10.354], [4.707, 5.613, 14.195], [8.577, 5.697, 9.932], [5.014, 4.557, 7.566], [6.315, 1.788, 11.25], [10.426, 5.354, 6.435], [1.465, 5.712, 5.984], [3.509, 5.032, 15.179], [2.108, 9.375, 9.219], [2.702, 5.34, 8.261], [10.089, 3.387, 10.02], [10.083, 3.88, 5.879], [10.313, 2.195, 12.402], [9.359, 0.531, 8.606], [7.016, 2.098, 5.756], [4.957, 0.007, 5.857], [5.346, 5.989, 5.307], [6.513, 0.741, 8.226], [1.21, 9.049, 7.889], [5.143, 7.518, 5.917], [9.977, 2.309, 6.225], [6.768, 7.69, 9.825], [10.021, 9.904, 12.614], [10.192, 7.232, 12.689], [9.336, 6.486, 5.94], [7.905, 10.429, 8.244], [3.562, 0.319, 10.823], [2.366, 6.455, 7.134], [0.948, 1.643, 5.89], [5.908, 0.361, 11.919], [6.168, 1.399, 9.675], [7.331, 5.355, 7.005], [7.822, 8.527, 13.053], [8.602, 1.874, 5.416], [3.719, 3.543, 9.692], [1.222, 7.476, 7.68], [6.362, 3.542, 5.356], [3.753, 7.246, 6.78], [2.174, 0.802, 6.57], [5.476, 7.224, 10.595], [5.979, 4.816, 6.286], [10.334, 9.829, 8.165], [5.356, 10.391, 7.455], [4.13, 4.898, 8.882], [1.809, 9.721, 6.542], [1.113, 4.93, 13.179], [3.604, 3.389, 11.296], [3.577, 0.885, 5.75], [9.254, 0.936, 10.165], [5.952, 6.596, 12.033], [9.29, 8.505, 12.274], [8.545, 7.534, 8.135], [8.023, 5.49, 21.68], [2.893, 4.974, 18.71], [2.771, 6.609, 21.977], [1.147, 7.579, 17.45], [3.447, 1.703, 16.758], [9.773, 1.358, 21.978], [0.775, 2.354, 17.976], [8.021, 8.016, 21.488], [8.29, 4.058, 15.412], [4.521, 4.025, 23.077], [4.513, 2.769, 21.494], [6.271, 7.982, 23.44], [2.771, 1.36, 21.978], [6.278, 8.796, 19.558], [6.273, 6.608, 21.972], [4.52, 9.274, 23.075], [2.774, 5.175, 23.507], [4.538, 4.757, 16.418], [2.487, 6.243, 15.423], [1.018, 8.015, 21.491], [8.315, 8.723, 19.48], [8.16, 5.604, 18.872], [7.966, 0.528, 15.957], [6.274, 5.174, 23.5], [1.019, 2.766, 21.496], [4.763, 7.353, 17.962], [4.208, 8.641, 19.512], [6.272, 1.358, 21.977], [9.772, 2.73, 23.448], [2.769, 7.982, 23.446], [6.271, -0.078, 23.503], [2.772, -0.076, 23.504], [4.521, 0.243, 21.685], [8.021, 2.766, 21.493], [9.065, 1.679, 17.119], [6.512, 5.118, 15.535], [0.97, 0.61, 19.085], [8.095, 1.825, 18.919], [4.864, 5.296, 18.532], [9.142, 4.774, 12.655], [4.79, 10.06, 17.995], [1.021, 9.271, 23.076], [8.022, 9.27, 23.074], [9.772, 10.421, 23.505], [10.49, 2.794, 14.767], [2.883, 7.091, 19.908], [6.347, 5.906, 19.844], [6.245, 8.613, 17.318], [6.731, 5.118, 17.485], [8.022, 0.241, 21.686], [9.93, 3.472, 16.717], [2.609, 3.152, 18.205], [9.771, 7.979, 23.443], [1.082, 7.878, 19.427], [9.84, 5.462, 17.414], [8.023, 4.024, 23.073], [6.298, 1.343, 19.726], [9.77, 5.173, 23.502], [6.518, 1.732, 17.076], [1.022, 4.022, 23.08], [9.7, 1.27, 19.884], [6.27, 2.733, 23.445], [2.641, 1.647, 19.646], [1.022, 0.239, 21.685], [1.024, 5.488, 21.687], [2.77, 2.733, 23.45], [9.773, 6.607, 21.974], [4.513, 8.018, 21.491], [8.628, 3.679, 18.662], [4.52, 5.492, 21.686], [1.612, 0.883, 14.368], [1.295, -0.119, 17.12], [1.329, 4.326, 16.558], [1.446, 3.212, 13.583], [2.339, 9.51, 19.418], [3.706, 4.896, 11.897], [7.796, 10.052, 17.89], [7.859, 7.485, 17.969], [10.26, 6.667, 15.125], [6.298, 8.479, 14.014], [7.621, 2.497, 11.839], [8.33, 1.486, 14.19], [6.49, 7.14, 15.345], [10.226, 9.4, 19.3], [4.777, 9.081, 13.121], [6.488, 9.658, 15.452], [5.204, 1.423, 18.211], [9.629, 6.876, 19.813], [0.816, 6.191, 16.364], [9.657, 10.18, 15.29], [8.379, 3.308, 13.449], [2.955, 3.64, 14.573], [3.466, 9.538, 15.55], [2.482, 0.384, 15.911], [5.349, 4.976, 12.617], [6.614, 4.079, 13.674], [4.691, 3.189, 18.551], [10.121, 0.697, 13.921]]}, "run_times": ["melt and quench of 2 cells with the learned potential PET-MAD, 64 runs (170 atoms): 3,708 to 6,446 s each on 4 vCPUs (AMD EPYC).", "r²SCAN relaxation, 128 runs (170 atoms): 111 to 1,023 s each on 16 vCPUs (AMD EPYC, Intel Xeon).", "HSE06 single point, 4 runs (170 atoms): 633 to 946 s each on 16 vCPUs (AMD EPYC, Intel Xeon)."]}